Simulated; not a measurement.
{"formula": "NbPt3", "space_group": "P2_1/m", "property": "relaxed structure and ground state", "method": {"name": "SCAN", "program": "VASP 6.6.1", "in_general": "The crystal is relaxed with density functional theory in VASP, a plane-wave PAW code, using SCAN, a meta-GGA functional, with spin. DFT starts from a learned potential's guess (PET-MAD or PET-OMat) where that lies near the starting structure, and from the starting structure too where the guess goes far. A few collinear magnetic orders are tried wherever a moment survives, and the relaxation keeps the starting symmetry unless such an order lowers it. All this is at 0 K, for perfectly ordered crystals, without zero-point energy, spin–orbit coupling, a Hubbard U or long-range dispersion forces. VASP gives the energies, forces and stresses, and our own optimiser moves the atoms and the cell, with the stress corrected for the finite cutoff."}, "structure": {"cell": {"a": 4.871, "b": 5.523, "c": 9.288, "beta": 100.84}, "sites": [["Nb", "2e", 0.1203, 0.25, 0.3778], ["Nb", "2e", 0.287, 0.25, 0.872], ["Pt", "2e", 0.7066, 0.25, 0.1283], ["Pt", "2e", 0.8935, 0.25, 0.6239], ["Pt", "4f", 0.2077, 0.0016, 0.1223], ["Pt", "4f", 0.3823, 0.5014, 0.6263]], "relaxed_in": "SCAN", "starting_structure": "a calculated one from the Materials Project", "before_relaxation": {"space_group": "P2_1/m", "cell": {"a": 4.908, "b": 5.582, "c": 9.37, "beta": 100.65}, "sites": [["Nb", "2e", 0.1201, 0.25, 0.3779], ["Nb", "2e", 0.2867, 0.25, 0.8724], ["Pt", "2e", 0.7069, 0.25, 0.1278], ["Pt", "2e", 0.8907, 0.25, 0.6246], ["Pt", "4f", 0.2083, 0.0016, 0.1228], ["Pt", "4f", 0.3809, 0.5009, 0.6259]]}}, "values": {"volume_Å3_per_atom": 15.34, "density_g_per_cm3": 18.36, "formation_energy_eV_per_atom": -0.811, "band_gap_eV": 0.0, "magnetic_order": "none"}, "notes_on_the_results": {"notes": ["Relaxed NbPt₃: space group P2_1/m, 16 atoms in the primitive cell, 15.34 Å³ per atom, 18.36 g/cm³", "Neighbours: Nb1 has 12 Pt at 2.72 to 2.84 Å [anticuboctahedron]. Nb2 has 12 Pt at 2.71 to 2.83 Å [cuboctahedron]. Pt1 has 4 Nb (2 at 2.76, 1 at 2.77 and 1 at 2.83 Å) and 8 Pt (2 at 2.76, 2 at 2.78 and 4 at 2.81 Å) [cuboctahedron]. Pt2 has 4 Nb (1 at 2.71, 1 at 2.72 and 2 at 2.76 Å) and 8 Pt at 2.75 to 2.86 Å [anticuboctahedron]. Pt3 has 8 Pt at 2.74 to 2.86 Å and 4 Nb (2 at 2.79, 1 at 2.82 and 1 at 2.84 Å) [cuboctahedron]. Pt4 has 8 Pt at 2.75 to 2.85 Å and 4 Nb (1 at 2.78, 2 at 2.79 and 1 at 2.80 Å) [anticuboctahedron]. The shortest Nb–Nb distance is 3.89 Å.", "Formation energy: −0.811 eV per atom, from bcc Nb (space group Im-3m) and fcc Pt (space group Fm-3m, ferromagnetic in SCAN, unlike the real metal).", "Magnetism: no moments. No lower state came from starting with parallel spins.", "Band gap (SCAN): none, so it is a metal. The density of states at the Fermi level, averaged over about 0.1 eV, is 0.41 per eV per atom."]}, "run_times": {"this_calculation": ["VASP, SCAN single point (16 atoms, 24 k-points, spin-polarised, light settings): 40 min on 4 vCPUs (AMD EPYC).", "VASP, SCAN single point, 3 runs (16 atoms): from 5.3 min (108 k-points, light settings) to 45 min (108 k-points, spin-polarised, light settings) on 16 vCPUs, summing to 63 min.", "The learned potential PET-OMat, finite-difference Hessian to precondition DFT's relaxation (16 atoms): 10 s on 4 vCPUs (AMD EPYC).", "VASP, SCAN relaxation (16 atoms, 90 k-points, 3 steps): 12 min on 16 vCPUs (Intel Xeon).", "VASP, SCAN single point with band energies (16 atoms, 192 k-points, bands at 168 k-points): 43 min on 16 vCPUs (AMD EPYC).", "Together these used 34 vCPU-hours."]}}